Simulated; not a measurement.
{"formula": "Ba6Zn7F26", "space_group": "C2/m", "property": "band gap under pressure", "method": {"name": "r²SCAN, from cells of slightly less and more volume with the shape and atoms relaxed, at 0 K", "program": "dft", "known_error": "In our tests of r²SCAN on nine mostly stiff crystals without moments, the gap's dE/d ln V was on average 1.0 eV from the measured one and its dE/dP 7 meV per GPa, though a soft crystal's error per GPa can be many times that."}, "notes": ["The remaining notes are on the crystal's structure and ground state.", "The gap of a halide in r²SCAN is typically 25 to 35% too narrow, by our tests."], "caution": "Some of these results are doubtful; see the notes after them.", "values": {"gap_slope_with_pressure_meV_per_GPa": 46.3, "gap_slope_with_log_volume_eV": -3.21, "least_direct_gap_slope_with_log_volume_eV": -3.1, "hydrostatic_bulk_modulus_GPa": 69.3}, "structure": {"cell": {"a": 19.324, "b": 5.913, "c": 12.292, "beta": 128.49}, "sites": [["Ba", "4i", 0.1415, 0, 0.4029], ["Ba", "4i", 0.1582, 0, 0.8991], ["Ba", "4i", 0.3542, 0, 0.8469], ["Zn", "2a", 0, 0, 0], ["Zn", "4h", 0, 0.2436, 0.5], ["Zn", "4i", 0.278, 0, 0.2896], ["Zn", "4i", 0.4842, 0, 0.2199], ["F", "4i", 0.0921, 0, 0.5773], ["F", "4i", 0.1276, 0, 0.1588], ["F", "4i", 0.3553, 0, 0.08], ["F", "4i", 0.388, 0, 0.6704], ["F", "4i", 0.4109, 0, 0.4222], ["F", "8j", 0.0131, 0.2332, 0.6767], ["F", "8j", 0.0203, 0.2496, 0.9087], ["F", "8j", 0.2429, 0.2625, 0.6184], ["F", "8j", 0.2453, 0.2695, 0.8491]], "relaxed_in": "r²SCAN", "starting_structure": "a measured one from the Crystallography Open Database"}, "ground_state": {"method": "r²SCAN", "program": "dft", "energy_above_hull_meV_per_atom": 0, "band_gap_eV": 5.3, "magnetic_order": "none"}, "notes_on_the_results": {"notes": ["With 2% less and more volume (steps of 0.02 in ln V), and the shape and atoms relaxed, the pressure changes by +1.46 and −1.31 GPa, which is a bulk modulus of 69.3 GPa. Each 1% of volume changes a by 0.40%, b by 0.22% and c by 0.28%, and the angles too.", "The r²SCAN gap changes by +65 meV when squeezed and by −63 meV when stretched, so dE/d ln V is −3.21 eV and dE/dP is 46.3 meV per GPa.", "The least direct gap changes by +62 meV when squeezed and by −62 meV when stretched, so its dE/d ln V is −3.10 eV and its dE/dP is 44.8 meV per GPa.", "Its elastic constants didn't settle whether the structure is mechanically stable, and these results are for it with its symmetry kept."]}, "run_times": {"this_property": ["r²SCAN relaxation in a fixed cell, 9 runs (39 atoms, 81 k-points): from 45 s (4 steps) to 86 s (5 steps) on 16 vCPUs (AMD EPYC), summing to 8.8 min.", "r²SCAN single point with band energies, 3 runs (39 atoms, 24 k-points, bands at 37 k-points): 17 to 28 s each on 16 vCPUs (AMD EPYC), summing to 67 s.", "Together these used 2.6 vCPU-hours."]}}